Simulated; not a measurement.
{"material": "Rh in Cu", "family": "solutes and stacking faults in copper", "design": {"metal": "Cu", "solute": "Rh"}, "subject": "A solute's effect on the intrinsic stacking fault of an fcc metal", "method": "The DFT code: r²SCAN with PAW at 420 eV and Gaussian smearing of 0.2 eV, extrapolated to none. Periodic stacks of six close-packed layers of four atoms, with and without an intrinsic fault, have their atoms relaxed in a fixed cell, on a mesh of 15×15×5 k-points, or 17×17×6 in Cu. A solute's volume comes from the stress in a cube of 108 atoms, which the learned potential PET-OMat relaxes first. It has 6×6×6 k-points, or 3×3×3 where a solute off centre leaves too little symmetry, which moved three solutes' volumes by 0.3 to 0.8 Å³. Solutes from Ti to Co, Nb to Ru and Ta to Os are given a starting spin. If PET-OMat finds that a rattle lowers any stack with the solute, all four start from its rattled minima. Those stacks, and the ones with spin in Ag or Au, have 11×11×4 k-points, or 13×13×5 in Cu. Those with Fe or Co have 9×9×3, which moved their unrelaxed slopes by under 0.2 mJ/m². They are also relaxed from four random fillings of that atom's d shell, and the lowest state counts.", "check_against_measurements": {"summary": "Six pure metals' faults were compared with the medians of electron microscopy's values (among them Cockayne 1971, Stobbs 1971, Jenkins 1972, Carter 1977, Mills 1989 and Balk 2001), and the ratio between two of them was about 30% off. Five solutes' slopes were 1.6 mJ/m² off for each at.%, against 2.7 for predicting no change: Sn in Ag (Ruff 1967), and in Cu, where ours were all steeper, Al (Carter 1977 and others), Mn (Phil. Mag. A 56, 161, 1987), Zn (Howie 1961) and Ge (J. Phys. Soc. Japan 18 Suppl. II, 118, 1963), the last two being single alloys of 8 to 10 at.% that we set against other studies' pure Cu. A sixth, Mg in Al (Kritzinger 1967), whose measured change is within its own error, was missed by 36. Those slopes took the pure metal as the zero. After tests in thicker stacks the third layer replaced it, and the same five are then 0.95 mJ/m² off, which is no fresh test. Differences between solutes were tested only within Cu, while nothing checks a solute in Au or the added volume.", "properties": {"slope of the stacking-fault energy": {"bar": "missed, with an error of 1.6 mJ/m² on five solutes in Cu and Ag, which is just at the bar and beats the 2.7 of predicting no change, though counting an imprecise measurement in Al would make both about 15, and the slope's zero has since been changed", "least_change_taken_as_resolved": "2.4 mJ/m² per at.%"}}}, "limits": "All is at 0 K. The solute takes the place of a metal atom and lies at random, so it doesn't gather at the fault, and whether it would dissolve or precipitate isn't tested. Each solute has six images of itself two bond lengths away in its layer, with their spins parallel. The third layer is the slope's zero, which leaves out whatever the solute does from afar, as by swelling the lattice. For six solutes in Cu, five of them picked since their third layer lay far from the pure metal's value, stacks of twelve layers gave slopes within 1.0 mJ/m² of these with their own farthest layer as the zero, and within 2.6 with the pure metal as the zero. All four slopes that were checked in Cu were 0.4 to 1.2 mJ/m² too negative, so the sign of a slope smaller than that is unsure. Lower states are sought only in the stacks with Fe or Co, from four other starts, which may miss one. Any other cell with spin starts from one state.", "values": [{"property": "volume that one dissolved atom adds", "value": 2.984, "unit": "Å³"}, {"property": "stacking-fault energy of the pure metal", "value": 51.074, "unit": "mJ/m²"}, {"property": "slope of the stacking-fault energy", "value": 2.22, "unit": "mJ/m² per at.%"}], "report": "Cu is fcc here, with a = 3.577 Å and a bulk modulus of 163 GPa.\nIn the grain, Rh (in place of one Cu, 12 neighbours at 2.56 Å and the next at 3.58) changes the volume by +2.98 Å³, or +26% of one Cu atom's. The learned potential PET-OMat relaxed that cell, and r²SCAN's forces on it were too small to ask for a further step.\nAt 0 K, the intrinsic stacking fault of pure Cu costs 51.1 mJ/m². With Rh as a quarter of the first, second or third layer from the fault, it costs 85.6, 74.3 or 66.1. In so thin a stack the solute's images can shift all three alike, so the third is taken as the zero. A random solution has the first two's differences from it on both sides of the fault, so each at.% changes the fault's energy by +2.22 mJ/m².", "cells": [{"cell": "clean grain", "dft_version": "0.2.0", "k_mesh": [6, 6, 6], "energy_eV": -716173.368090774, "stress_GPa": [[-0.0239, 0.0, -0.0], [0.0, -0.0239, -0.0], [-0.0, -0.0, -0.0239]], "total_site_moment_bohr_magnetons": 0.0, "start_made_by": "the ideal lattice", "start_angstrom": {"symbols": ["Cu", "Cu", "Cu", "Cu", "Cu", "Cu", "Cu", "Cu", "Cu", "Cu", "Cu", "Cu", "Cu", "Cu", "Cu", "Cu", "Cu", "Cu", "Cu", "Cu", "Cu", "Cu", "Cu", "Cu", "Cu", "Cu", "Cu", "Cu", "Cu", "Cu", "Cu", "Cu", "Cu", "Cu", "Cu", "Cu", "Cu", "Cu", "Cu", "Cu", "Cu", "Cu", "Cu", "Cu", "Cu", "Cu", "Cu", "Cu", "Cu", "Cu", "Cu", "Cu", "Cu", "Cu", "Cu", "Cu", "Cu", "Cu", "Cu", "Cu", "Cu", "Cu", "Cu", "Cu", "Cu", "Cu", "Cu", "Cu", "Cu", "Cu", "Cu", "Cu", "Cu", "Cu", "Cu", "Cu", "Cu", "Cu", "Cu", "Cu", "Cu", "Cu", "Cu", "Cu", "Cu", "Cu", "Cu", "Cu", "Cu", "Cu", "Cu", "Cu", "Cu", "Cu", "Cu", "Cu", "Cu", "Cu", "Cu", "Cu", "Cu", "Cu", "Cu", "Cu", "Cu", "Cu", "Cu", "Cu"], "cell": [[10.7304, 0.0, 0.0], [0.0, 10.7304, 0.0], [0.0, 0.0, 10.7304]], "positions": [[0.0, 0.0, 0.0], [0.0, 1.7884, 1.7884], [1.7884, 0.0, 1.7884], [1.7884, 1.7884, 0.0], [0.0, 0.0, 3.5768], [0.0, 1.7884, 5.3652], [1.7884, 0.0, 5.3652], [1.7884, 1.7884, 3.5768], [0.0, 0.0, 7.1536], [0.0, 1.7884, 8.942], [1.7884, 0.0, 8.942], [1.7884, 1.7884, 7.1536], [0.0, 3.5768, 0.0], [0.0, 5.3652, 1.7884], [1.7884, 3.5768, 1.7884], [1.7884, 5.3652, 0.0], [0.0, 3.5768, 3.5768], [0.0, 5.3652, 5.3652], [1.7884, 3.5768, 5.3652], [1.7884, 5.3652, 3.5768], [0.0, 3.5768, 7.1536], [0.0, 5.3652, 8.942], [1.7884, 3.5768, 8.942], [1.7884, 5.3652, 7.1536], [0.0, 7.1536, 0.0], [0.0, 8.942, 1.7884], [1.7884, 7.1536, 1.7884], [1.7884, 8.942, 0.0], [0.0, 7.1536, 3.5768], [0.0, 8.942, 5.3652], [1.7884, 7.1536, 5.3652], [1.7884, 8.942, 3.5768], [0.0, 7.1536, 7.1536], [0.0, 8.942, 8.942], [1.7884, 7.1536, 8.942], [1.7884, 8.942, 7.1536], [3.5768, 0.0, 0.0], [3.5768, 1.7884, 1.7884], [5.3652, 0.0, 1.7884], [5.3652, 1.7884, 0.0], [3.5768, 0.0, 3.5768], [3.5768, 1.7884, 5.3652], [5.3652, 0.0, 5.3652], [5.3652, 1.7884, 3.5768], [3.5768, 0.0, 7.1536], [3.5768, 1.7884, 8.942], [5.3652, 0.0, 8.942], [5.3652, 1.7884, 7.1536], [3.5768, 3.5768, 0.0], [3.5768, 5.3652, 1.7884], [5.3652, 3.5768, 1.7884], [5.3652, 5.3652, 0.0], [3.5768, 3.5768, 3.5768], [3.5768, 5.3652, 5.3652], [5.3652, 3.5768, 5.3652], [5.3652, 5.3652, 3.5768], [3.5768, 3.5768, 7.1536], [3.5768, 5.3652, 8.942], [5.3652, 3.5768, 8.942], [5.3652, 5.3652, 7.1536], [3.5768, 7.1536, 0.0], [3.5768, 8.942, 1.7884], [5.3652, 7.1536, 1.7884], [5.3652, 8.942, 0.0], [3.5768, 7.1536, 3.5768], [3.5768, 8.942, 5.3652], [5.3652, 7.1536, 5.3652], [5.3652, 8.942, 3.5768], [3.5768, 7.1536, 7.1536], [3.5768, 8.942, 8.942], [5.3652, 7.1536, 8.942], [5.3652, 8.942, 7.1536], [7.1536, 0.0, 0.0], [7.1536, 1.7884, 1.7884], [8.942, 0.0, 1.7884], [8.942, 1.7884, 0.0], [7.1536, 0.0, 3.5768], [7.1536, 1.7884, 5.3652], [8.942, 0.0, 5.3652], [8.942, 1.7884, 3.5768], [7.1536, 0.0, 7.1536], [7.1536, 1.7884, 8.942], [8.942, 0.0, 8.942], [8.942, 1.7884, 7.1536], [7.1536, 3.5768, 0.0], [7.1536, 5.3652, 1.7884], [8.942, 3.5768, 1.7884], [8.942, 5.3652, 0.0], [7.1536, 3.5768, 3.5768], [7.1536, 5.3652, 5.3652], [8.942, 3.5768, 5.3652], [8.942, 5.3652, 3.5768], [7.1536, 3.5768, 7.1536], [7.1536, 5.3652, 8.942], [8.942, 3.5768, 8.942], [8.942, 5.3652, 7.1536], [7.1536, 7.1536, 0.0], [7.1536, 8.942, 1.7884], [8.942, 7.1536, 1.7884], [8.942, 8.942, 0.0], [7.1536, 7.1536, 3.5768], [7.1536, 8.942, 5.3652], [8.942, 7.1536, 5.3652], [8.942, 8.942, 3.5768], [7.1536, 7.1536, 7.1536], [7.1536, 8.942, 8.942], [8.942, 7.1536, 8.942], [8.942, 8.942, 7.1536]]}, "relaxed_by_dft_angstrom": {"symbols": ["Cu", "Cu", "Cu", "Cu", "Cu", "Cu", "Cu", "Cu", "Cu", "Cu", "Cu", "Cu", "Cu", "Cu", "Cu", "Cu", "Cu", "Cu", "Cu", "Cu", "Cu", "Cu", "Cu", "Cu", "Cu", "Cu", "Cu", "Cu", "Cu", "Cu", "Cu", "Cu", "Cu", "Cu", "Cu", "Cu", "Cu", "Cu", "Cu", "Cu", "Cu", "Cu", "Cu", "Cu", "Cu", "Cu", "Cu", "Cu", "Cu", "Cu", "Cu", "Cu", "Cu", "Cu", "Cu", "Cu", "Cu", "Cu", "Cu", "Cu", "Cu", "Cu", "Cu", "Cu", "Cu", "Cu", "Cu", "Cu", "Cu", "Cu", "Cu", "Cu", "Cu", "Cu", "Cu", "Cu", "Cu", "Cu", "Cu", "Cu", "Cu", "Cu", "Cu", "Cu", "Cu", "Cu", "Cu", "Cu", "Cu", "Cu", "Cu", "Cu", "Cu", "Cu", "Cu", "Cu", "Cu", "Cu", "Cu", "Cu", "Cu", "Cu", "Cu", "Cu", "Cu", "Cu", "Cu", "Cu"], "cell": [[10.7304, 0.0, 0.0], [0.0, 10.7304, 0.0], [0.0, 0.0, 10.7304]], "positions": [[-0.0, -0.0, -0.0], [-0.0, 1.7884, 1.7884], [1.7884, -0.0, 1.7884], [1.7884, 1.7884, -0.0], [-0.0, -0.0, 3.5768], [-0.0, 1.7884, 5.3652], [1.7884, -0.0, 5.3652], [1.7884, 1.7884, 3.5768], [-0.0, -0.0, 7.1536], [-0.0, 1.7884, 8.942], [1.7884, -0.0, 8.942], [1.7884, 1.7884, 7.1536], [-0.0, 3.5768, -0.0], [-0.0, 5.3652, 1.7884], [1.7884, 3.5768, 1.7884], [1.7884, 5.3652, -0.0], [-0.0, 3.5768, 3.5768], [-0.0, 5.3652, 5.3652], [1.7884, 3.5768, 5.3652], [1.7884, 5.3652, 3.5768], [-0.0, 3.5768, 7.1536], [-0.0, 5.3652, 8.942], [1.7884, 3.5768, 8.942], [1.7884, 5.3652, 7.1536], [-0.0, 7.1536, -0.0], [-0.0, 8.942, 1.7884], [1.7884, 7.1536, 1.7884], [1.7884, 8.942, -0.0], [-0.0, 7.1536, 3.5768], [-0.0, 8.942, 5.3652], [1.7884, 7.1536, 5.3652], [1.7884, 8.942, 3.5768], [-0.0, 7.1536, 7.1536], [-0.0, 8.942, 8.942], [1.7884, 7.1536, 8.942], [1.7884, 8.942, 7.1536], [3.5768, -0.0, -0.0], [3.5768, 1.7884, 1.7884], [5.3652, -0.0, 1.7884], [5.3652, 1.7884, -0.0], [3.5768, -0.0, 3.5768], [3.5768, 1.7884, 5.3652], [5.3652, -0.0, 5.3652], [5.3652, 1.7884, 3.5768], [3.5768, -0.0, 7.1536], [3.5768, 1.7884, 8.942], [5.3652, -0.0, 8.942], [5.3652, 1.7884, 7.1536], [3.5768, 3.5768, -0.0], [3.5768, 5.3652, 1.7884], [5.3652, 3.5768, 1.7884], [5.3652, 5.3652, -0.0], [3.5768, 3.5768, 3.5768], [3.5768, 5.3652, 5.3652], [5.3652, 3.5768, 5.3652], [5.3652, 5.3652, 3.5768], [3.5768, 3.5768, 7.1536], [3.5768, 5.3652, 8.942], [5.3652, 3.5768, 8.942], [5.3652, 5.3652, 7.1536], [3.5768, 7.1536, -0.0], [3.5768, 8.942, 1.7884], [5.3652, 7.1536, 1.7884], [5.3652, 8.942, -0.0], [3.5768, 7.1536, 3.5768], [3.5768, 8.942, 5.3652], [5.3652, 7.1536, 5.3652], [5.3652, 8.942, 3.5768], [3.5768, 7.1536, 7.1536], [3.5768, 8.942, 8.942], [5.3652, 7.1536, 8.942], [5.3652, 8.942, 7.1536], [7.1536, -0.0, -0.0], [7.1536, 1.7884, 1.7884], [8.942, -0.0, 1.7884], [8.942, 1.7884, -0.0], [7.1536, -0.0, 3.5768], [7.1536, 1.7884, 5.3652], [8.942, -0.0, 5.3652], [8.942, 1.7884, 3.5768], [7.1536, -0.0, 7.1536], [7.1536, 1.7884, 8.942], [8.942, -0.0, 8.942], [8.942, 1.7884, 7.1536], [7.1536, 3.5768, -0.0], [7.1536, 5.3652, 1.7884], [8.942, 3.5768, 1.7884], [8.942, 5.3652, -0.0], [7.1536, 3.5768, 3.5768], [7.1536, 5.3652, 5.3652], [8.942, 3.5768, 5.3652], [8.942, 5.3652, 3.5768], [7.1536, 3.5768, 7.1536], [7.1536, 5.3652, 8.942], [8.942, 3.5768, 8.942], [8.942, 5.3652, 7.1536], [7.1536, 7.1536, -0.0], [7.1536, 8.942, 1.7884], [8.942, 7.1536, 1.7884], [8.942, 8.942, -0.0], [7.1536, 7.1536, 3.5768], [7.1536, 8.942, 5.3652], [8.942, 7.1536, 5.3652], [8.942, 8.942, 3.5768], [7.1536, 7.1536, 7.1536], [7.1536, 8.942, 8.942], [8.942, 7.1536, 8.942], [8.942, 8.942, 7.1536]]}}, {"cell": "grain with one Rh", "site": "in place of one Cu, 12 neighbours at 2.56 Å and the next at 3.58", "energy_from_the_grain_eV": 0.0, "k_mesh": [6, 6, 6], "energy_eV": -715957.4112837202, "stress_GPa": [[-0.4181, 0.0, -0.0], [0.0, -0.4181, -0.0], [-0.0, -0.0, -0.4181]], "total_site_moment_bohr_magnetons": 0.0, "start_made_by": "relaxation in the learned potential PET-OMat", "start_angstrom": {"symbols": ["Rh", "Cu", "Cu", "Cu", "Cu", "Cu", "Cu", "Cu", "Cu", "Cu", "Cu", "Cu", "Cu", "Cu", "Cu", "Cu", "Cu", "Cu", "Cu", "Cu", "Cu", "Cu", "Cu", "Cu", "Cu", "Cu", "Cu", "Cu", "Cu", "Cu", "Cu", "Cu", "Cu", "Cu", "Cu", "Cu", "Cu", "Cu", "Cu", "Cu", "Cu", "Cu", "Cu", "Cu", "Cu", "Cu", "Cu", "Cu", "Cu", "Cu", "Cu", "Cu", "Cu", "Cu", "Cu", "Cu", "Cu", "Cu", "Cu", "Cu", "Cu", "Cu", "Cu", "Cu", "Cu", "Cu", "Cu", "Cu", "Cu", "Cu", "Cu", "Cu", "Cu", "Cu", "Cu", "Cu", "Cu", "Cu", "Cu", "Cu", "Cu", "Cu", "Cu", "Cu", "Cu", "Cu", "Cu", "Cu", "Cu", "Cu", "Cu", "Cu", "Cu", "Cu", "Cu", "Cu", "Cu", "Cu", "Cu", "Cu", "Cu", "Cu", "Cu", "Cu", "Cu", "Cu", "Cu", "Cu"], "cell": [[10.7304, 0.0, 0.0], [0.0, 10.7304, 0.0], [0.0, 0.0, 10.7304]], "positions": [[0.001142, 0.002503, 0.005775], [0.001142, 1.812036, 1.815308], [1.810675, 0.002503, 1.815308], [1.810675, 1.812036, 0.005775], [0.001142, 0.002503, 3.585611], [0.001142, 1.792393, 5.370975], [1.791032, 0.002503, 5.370975], [1.793128, 1.794489, 3.589108], [0.001142, 0.002503, 7.156339], [0.001142, 1.812036, 8.926642], [1.810675, 0.002503, 8.926642], [1.793128, 1.794489, 7.152843], [0.001142, 3.582339, 0.005775], [0.001142, 5.367703, 1.795665], [1.793128, 3.585836, 1.797761], [1.791032, 5.367703, 0.005775], [0.001142, 3.583934, 3.587206], [0.001142, 5.367703, 5.370975], [1.791343, 3.58182, 5.370975], [1.791343, 5.367703, 3.585092], [0.001142, 3.583934, 7.154744], [0.001142, 5.367703, 8.946285], [1.793128, 3.585836, 8.944189], [1.791343, 5.367703, 7.156858], [0.001142, 7.153067, 0.005775], [0.001142, 8.92337, 1.815308], [1.793128, 7.149571, 1.797761], [1.810675, 8.92337, 0.005775], [0.001142, 7.151472, 3.587206], [0.001142, 8.943013, 5.370975], [1.791343, 7.153586, 5.370975], [1.793128, 8.940917, 3.589108], [0.001142, 7.151472, 7.154744], [0.001142, 8.92337, 8.926642], [1.793128, 7.149571, 8.944189], [1.793128, 8.940917, 7.152843], [3.580978, 0.002503, 0.005775], [3.584474, 1.794489, 1.797761], [5.366342, 0.002503, 1.795665], [5.366342, 1.792393, 0.005775], [3.582573, 0.002503, 3.587206], [3.580458, 1.792704, 5.370975], [5.366342, 0.002503, 5.370975], [5.366342, 1.792704, 3.585092], [3.582573, 0.002503, 7.154744], [3.584474, 1.794489, 8.944189], [5.366342, 0.002503, 8.946285], [5.366342, 1.792704, 7.156858], [3.582573, 3.583934, 0.005775], [3.580458, 5.367703, 1.795976], [5.366342, 3.58182, 1.795976], [5.366342, 5.367703, 0.005775], [3.579902, 3.581263, 3.584535], [3.579452, 5.367703, 5.370975], [5.366342, 3.580813, 5.370975], [5.366342, 5.367703, 3.584085], [3.579902, 3.581263, 7.157415], [3.580458, 5.367703, 8.945974], [5.366342, 3.58182, 8.945974], [5.366342, 5.367703, 7.157865], [3.582573, 7.151472, 0.005775], [3.584474, 8.940917, 1.797761], [5.366342, 7.153586, 1.795976], [5.366342, 8.943013, 0.005775], [3.579902, 7.154143, 3.584535], [3.580458, 8.942702, 5.370975], [5.366342, 7.154593, 5.370975], [5.366342, 8.942702, 3.585092], [3.579902, 7.154143, 7.157415], [3.584474, 8.940917, 8.944189], [5.366342, 7.153586, 8.945974], [5.366342, 8.942702, 7.156858], [7.151705, 0.002503, 0.005775], [7.148209, 1.794489, 1.797761], [8.922008, 0.002503, 1.815308], [8.922008, 1.812036, 0.005775], [7.15011, 0.002503, 3.587206], [7.152225, 1.792704, 5.370975], [8.941651, 0.002503, 5.370975], [8.939555, 1.794489, 3.589108], [7.15011, 0.002503, 7.154744], [7.148209, 1.794489, 8.944189], [8.922008, 0.002503, 8.926642], [8.939555, 1.794489, 7.152843], [7.15011, 3.583934, 0.005775], [7.152225, 5.367703, 1.795976], [8.939555, 3.585836, 1.797761], [8.941651, 5.367703, 0.005775], [7.152781, 3.581263, 3.584535], [7.153231, 5.367703, 5.370975], [8.94134, 3.58182, 5.370975], [8.94134, 5.367703, 3.585092], [7.152781, 3.581263, 7.157415], [7.152225, 5.367703, 8.945974], [8.939555, 3.585836, 8.944189], [8.94134, 5.367703, 7.156858], [7.15011, 7.151472, 0.005775], [7.148209, 8.940917, 1.797761], [8.939555, 7.149571, 1.797761], [8.922008, 8.92337, 0.005775], [7.152781, 7.154143, 3.584535], [7.152225, 8.942702, 5.370975], [8.94134, 7.153586, 5.370975], [8.939555, 8.940917, 3.589108], [7.152781, 7.154143, 7.157415], [7.148209, 8.940917, 8.944189], [8.939555, 7.149571, 8.944189], [8.939555, 8.940917, 7.152843]]}, "relaxed_by_dft_angstrom": {"symbols": ["Rh", "Cu", "Cu", "Cu", "Cu", "Cu", "Cu", "Cu", "Cu", "Cu", "Cu", "Cu", "Cu", "Cu", "Cu", "Cu", "Cu", "Cu", "Cu", "Cu", "Cu", "Cu", "Cu", "Cu", "Cu", "Cu", "Cu", "Cu", "Cu", "Cu", "Cu", "Cu", "Cu", "Cu", "Cu", "Cu", "Cu", "Cu", "Cu", "Cu", "Cu", "Cu", "Cu", "Cu", "Cu", "Cu", "Cu", "Cu", "Cu", "Cu", "Cu", "Cu", "Cu", "Cu", "Cu", "Cu", "Cu", "Cu", "Cu", "Cu", "Cu", "Cu", "Cu", "Cu", "Cu", "Cu", "Cu", "Cu", "Cu", "Cu", "Cu", "Cu", "Cu", "Cu", "Cu", "Cu", "Cu", "Cu", "Cu", "Cu", "Cu", "Cu", "Cu", "Cu", "Cu", "Cu", "Cu", "Cu", "Cu", "Cu", "Cu", "Cu", "Cu", "Cu", "Cu", "Cu", "Cu", "Cu", "Cu", "Cu", "Cu", "Cu", "Cu", "Cu", "Cu", "Cu", "Cu", "Cu"], "cell": [[10.7304, 0.0, 0.0], [0.0, 10.7304, 0.0], [0.0, 0.0, 10.7304]], "positions": [[0.001142, 0.002503, 0.005775], [0.001142, 1.812036, 1.815308], [1.810675, 0.002503, 1.815308], [1.810675, 1.812036, 0.005775], [0.001142, 0.002503, 3.585611], [0.001142, 1.792393, 5.370975], [1.791032, 0.002503, 5.370975], [1.793128, 1.794489, 3.589108], [0.001142, 0.002503, 7.156339], [0.001142, 1.812036, 8.926642], [1.810675, 0.002503, 8.926642], [1.793128, 1.794489, 7.152843], [0.001142, 3.582339, 0.005775], [0.001142, 5.367703, 1.795665], [1.793128, 3.585836, 1.797761], [1.791032, 5.367703, 0.005775], [0.001142, 3.583934, 3.587206], [0.001142, 5.367703, 5.370975], [1.791343, 3.58182, 5.370975], [1.791343, 5.367703, 3.585092], [0.001142, 3.583934, 7.154744], [0.001142, 5.367703, 8.946285], [1.793128, 3.585836, 8.944189], [1.791343, 5.367703, 7.156858], [0.001142, 7.153067, 0.005775], [0.001142, 8.92337, 1.815308], [1.793128, 7.149571, 1.797761], [1.810675, 8.92337, 0.005775], [0.001142, 7.151472, 3.587206], [0.001142, 8.943013, 5.370975], [1.791343, 7.153586, 5.370975], [1.793128, 8.940917, 3.589108], [0.001142, 7.151472, 7.154744], [0.001142, 8.92337, 8.926642], [1.793128, 7.149571, 8.944189], [1.793128, 8.940917, 7.152843], [3.580978, 0.002503, 0.005775], [3.584474, 1.794489, 1.797761], [5.366342, 0.002503, 1.795665], [5.366342, 1.792393, 0.005775], [3.582573, 0.002503, 3.587206], [3.580459, 1.792704, 5.370975], [5.366342, 0.002503, 5.370975], [5.366342, 1.792704, 3.585092], [3.582573, 0.002503, 7.154744], [3.584474, 1.794489, 8.944189], [5.366342, 0.002503, 8.946285], [5.366342, 1.792704, 7.156858], [3.582573, 3.583934, 0.005775], [3.580459, 5.367703, 1.795976], [5.366342, 3.58182, 1.795976], [5.366342, 5.367703, 0.005775], [3.579902, 3.581263, 3.584535], [3.579452, 5.367703, 5.370975], [5.366342, 3.580813, 5.370975], [5.366342, 5.367703, 3.584085], [3.579902, 3.581263, 7.157415], [3.580459, 5.367703, 8.945974], [5.366342, 3.58182, 8.945974], [5.366342, 5.367703, 7.157865], [3.582573, 7.151472, 0.005775], [3.584474, 8.940917, 1.797761], [5.366342, 7.153586, 1.795976], [5.366342, 8.943013, 0.005775], [3.579902, 7.154143, 3.584535], [3.580459, 8.942702, 5.370975], [5.366342, 7.154593, 5.370975], [5.366342, 8.942702, 3.585092], [3.579902, 7.154143, 7.157415], [3.584474, 8.940917, 8.944189], [5.366342, 7.153586, 8.945974], [5.366342, 8.942702, 7.156858], [7.151706, 0.002503, 0.005775], [7.148209, 1.794489, 1.797761], [8.922008, 0.002503, 1.815308], [8.922008, 1.812036, 0.005775], [7.15011, 0.002503, 3.587206], [7.152225, 1.792704, 5.370975], [8.941652, 0.002503, 5.370975], [8.939556, 1.794489, 3.589108], [7.15011, 0.002503, 7.154744], [7.148209, 1.794489, 8.944189], [8.922008, 0.002503, 8.926642], [8.939556, 1.794489, 7.152843], [7.15011, 3.583934, 0.005775], [7.152225, 5.367703, 1.795976], [8.939556, 3.585836, 1.797761], [8.941652, 5.367703, 0.005775], [7.152782, 3.581263, 3.584535], [7.153231, 5.367703, 5.370975], [8.94134, 3.58182, 5.370975], [8.94134, 5.367703, 3.585092], [7.152782, 3.581263, 7.157415], [7.152225, 5.367703, 8.945974], [8.939556, 3.585836, 8.944189], [8.94134, 5.367703, 7.156858], [7.15011, 7.151472, 0.005775], [7.148209, 8.940917, 1.797761], [8.939556, 7.149571, 1.797761], [8.922008, 8.92337, 0.005775], [7.152782, 7.154143, 3.584535], [7.152225, 8.942702, 5.370975], [8.94134, 7.153586, 5.370975], [8.939556, 8.940917, 3.589108], [7.152782, 7.154143, 7.157415], [7.148209, 8.940917, 8.944189], [8.939556, 7.149571, 8.944189], [8.939556, 8.940917, 7.152843]]}}, {"cell": "close-packed stack, pure, with no fault", "dft_version": "0.2.0", "k_mesh": [17, 17, 6], "energy_eV": -159149.63501118048, "stress_GPa": [[0.0188, -0.0, 0.0], [-0.0, 0.0188, -0.0], [0.0, -0.0, -0.026]], "total_site_moment_bohr_magnetons": 0.0, "start_made_by": "the ideal lattice", "start_angstrom": {"symbols": ["Cu", "Cu", "Cu", "Cu", "Cu", "Cu", "Cu", "Cu", "Cu", "Cu", "Cu", "Cu", "Cu", "Cu", "Cu", "Cu", "Cu", "Cu", "Cu", "Cu", "Cu", "Cu", "Cu", "Cu"], "cell": [[5.058642, -0.0, 0.0], [2.529321, 4.380912, 0.0], [0.0, -0.0, 12.391091]], "positions": [[0.0, 0.0, 0.0], [1.26466, 2.190456, 0.0], [2.529321, -0.0, 0.0], [3.793981, 2.190456, 0.0], [1.26466, 0.730152, 2.065182], [2.529321, 2.920608, 2.065182], [3.793981, 0.730152, 2.065182], [5.058642, 2.920608, 2.065182], [2.529321, 1.460304, 4.130364], [3.793981, 3.65076, 4.130364], [5.058642, 1.460304, 4.130364], [6.323302, 3.65076, 4.130364], [3.793981, 2.190456, 6.195546], [2.529321, -0.0, 6.195546], [1.26466, 2.190456, 6.195546], [0.0, -0.0, 6.195546], [5.058642, 2.920608, 8.260728], [3.793981, 0.730152, 8.260728], [2.529321, 2.920608, 8.260728], [1.26466, 0.730152, 8.260728], [6.323302, 3.65076, 10.32591], [5.058642, 1.460304, 10.32591], [3.793981, 3.65076, 10.32591], [2.529321, 1.460304, 10.32591]]}, "relaxed_by_dft_angstrom": {"symbols": ["Cu", "Cu", "Cu", "Cu", "Cu", "Cu", "Cu", "Cu", "Cu", "Cu", "Cu", "Cu", "Cu", "Cu", "Cu", "Cu", "Cu", "Cu", "Cu", "Cu", "Cu", "Cu", "Cu", "Cu"], "cell": [[5.058642, 0.0, 0.0], [2.529321, 4.380912, 0.0], [0.0, 0.0, 12.391091]], "positions": [[-0.0, -0.0, 0.0], [1.26466, 2.190456, 0.0], [2.529321, -0.0, 0.0], [3.793981, 2.190456, 0.0], [1.26466, 0.730152, 2.065182], [2.529321, 2.920608, 2.065182], [3.793981, 0.730152, 2.065182], [5.058642, 2.920608, 2.065182], [2.529321, 1.460304, 4.130364], [3.793981, 3.65076, 4.130364], [5.058642, 1.460304, 4.130364], [6.323302, 3.65076, 4.130364], [3.793981, 2.190456, 6.195546], [2.529321, -0.0, 6.195546], [1.26466, 2.190456, 6.195546], [-0.0, -0.0, 6.195546], [5.058642, 2.920608, 8.260728], [3.793981, 0.730152, 8.260728], [2.529321, 2.920608, 8.260728], [1.26466, 0.730152, 8.260728], [6.323302, 3.65076, 10.32591], [5.058642, 1.460304, 10.32591], [3.793981, 3.65076, 10.32591], [2.529321, 1.460304, 10.32591]]}}, {"cell": "close-packed stack, pure, with a fault", "dft_version": "0.2.0", "k_mesh": [17, 17, 6], "energy_eV": -159149.56436518327, "stress_GPa": [[0.0863, -0.001, 0.0045], [-0.001, 0.0851, -0.0026], [0.0045, -0.0026, -0.3107]], "total_site_moment_bohr_magnetons": 0.0, "start_made_by": "the ideal lattice", "start_angstrom": {"symbols": ["Cu", "Cu", "Cu", "Cu", "Cu", "Cu", "Cu", "Cu", "Cu", "Cu", "Cu", "Cu", "Cu", "Cu", "Cu", "Cu", "Cu", "Cu", "Cu", "Cu", "Cu", "Cu", "Cu", "Cu"], "cell": [[5.058642, -0.0, 0.0], [2.529321, 4.380912, 0.0], [-1.26466, 0.730152, 12.391091]], "positions": [[0.0, 0.0, 0.0], [1.26466, 2.190456, 0.0], [2.529321, -0.0, 0.0], [3.793981, 2.190456, 0.0], [1.26466, 0.730152, 2.065182], [2.529321, 2.920608, 2.065182], [3.793981, 0.730152, 2.065182], [5.058642, 2.920608, 2.065182], [2.529321, 1.460304, 4.130364], [3.793981, 3.65076, 4.130364], [5.058642, 1.460304, 4.130364], [6.323302, 3.65076, 4.130364], [3.793981, 2.190456, 6.195546], [5.058642, 4.380912, 6.195546], [1.26466, 2.190456, 6.195546], [2.529321, 4.380912, 6.195546], [5.058642, 2.920608, 8.260728], [3.793981, 0.730152, 8.260728], [2.529321, 2.920608, 8.260728], [1.26466, 0.730152, 8.260728], [1.26466, 3.65076, 10.32591], [0.0, 1.460304, 10.32591], [3.793981, 3.65076, 10.32591], [2.529321, 1.460304, 10.32591]]}, "relaxed_by_dft_angstrom": {"symbols": ["Cu", "Cu", "Cu", "Cu", "Cu", "Cu", "Cu", "Cu", "Cu", "Cu", "Cu", "Cu", "Cu", "Cu", "Cu", "Cu", "Cu", "Cu", "Cu", "Cu", "Cu", "Cu", "Cu", "Cu"], "cell": [[5.058642, 0.0, 0.0], [2.529321, 4.380912, 0.0], [-1.26466, 0.730152, 12.391091]], "positions": [[2.9e-05, -1.7e-05, 0.003569], [1.264689, 2.190439, 0.003569], [2.52935, -1.7e-05, 0.003569], [3.79401, 2.190439, 0.003569], [1.264682, 0.730139, 2.069665], [2.529342, 2.920595, 2.069665], [3.794003, 0.730139, 2.069665], [5.058663, 2.920595, 2.069665], [2.52933, 1.460299, 4.131481], [3.793991, 3.650755, 4.131481], [5.058651, 1.460299, 4.131481], [6.323312, 3.650755, 4.131481], [3.793972, 2.190461, 6.194429], [5.058632, 4.380917, 6.194429], [1.264651, 2.190461, 6.194429], [2.529311, 4.380917, 6.194429], [5.05862, 2.920621, 8.256245], [3.79396, 0.730165, 8.256245], [2.529299, 2.920621, 8.256245], [1.264639, 0.730165, 8.256245], [1.264631, 3.650777, 10.322341], [-2.9e-05, 1.460321, 10.322341], [3.793952, 3.650777, 10.322341], [2.529292, 1.460321, 10.322341]]}}, {"cell": "close-packed stack, one Rh, with no fault", "k_mesh": [17, 17, 6], "energy_eV": -158933.68672744275, "stress_GPa": [[-0.2607, 0.0, 0.0], [0.0, -0.2607, 0.0], [0.0, 0.0, 0.3853]], "total_site_moment_bohr_magnetons": 0.0, "start_made_by": "the ideal lattice", "start_angstrom": {"symbols": ["Rh", "Cu", "Cu", "Cu", "Cu", "Cu", "Cu", "Cu", "Cu", "Cu", "Cu", "Cu", "Cu", "Cu", "Cu", "Cu", "Cu", "Cu", "Cu", "Cu", "Cu", "Cu", "Cu", "Cu"], "cell": [[5.077027, -0.0, 0.0], [2.538513, 4.396834, 0.0], [0.0, 0.0, 12.436125]], "positions": [[0.0, 0.0, 0.0], [1.269257, 2.198417, 0.0], [2.538513, -0.0, 0.0], [3.80777, 2.198417, 0.0], [1.269257, 0.732806, 2.072687], [2.538513, 2.931223, 2.072687], [3.80777, 0.732806, 2.072687], [5.077027, 2.931223, 2.072687], [2.538513, 1.465611, 4.145375], [3.80777, 3.664028, 4.145375], [5.077027, 1.465611, 4.145375], [6.346283, 3.664028, 4.145375], [3.80777, 2.198417, 6.218062], [2.538513, 0.0, 6.218062], [1.269257, 2.198417, 6.218062], [-0.0, 0.0, 6.218062], [5.077027, 2.931223, 8.29075], [3.80777, 0.732806, 8.29075], [2.538513, 2.931223, 8.29075], [1.269257, 0.732806, 8.29075], [6.346283, 3.664028, 10.363437], [5.077027, 1.465611, 10.363437], [3.80777, 3.664028, 10.363437], [2.538513, 1.465611, 10.363437]]}, "relaxed_by_dft_angstrom": {"symbols": ["Rh", "Cu", "Cu", "Cu", "Cu", "Cu", "Cu", "Cu", "Cu", "Cu", "Cu", "Cu", "Cu", "Cu", "Cu", "Cu", "Cu", "Cu", "Cu", "Cu", "Cu", "Cu", "Cu", "Cu"], "cell": [[5.077027, 0.0, 0.0], [2.538513, 4.396834, 0.0], [0.0, 0.0, 12.436125]], "positions": [[-0.0, 0.0, -0.0], [1.269256, 2.198417, -0.0], [2.538514, 0.0, -0.0], [3.80777, 2.198417, -0.0], [1.277584, 0.737613, 2.102562], [2.538513, 2.921607, 2.102562], [3.799443, 0.737613, 2.102562], [5.077027, 2.931223, 2.078334], [2.538513, 1.465611, 4.159615], [3.809909, 3.662793, 4.153381], [5.077027, 1.468082, 4.153381], [6.344144, 3.662793, 4.153381], [3.80777, 2.198417, 6.218062], [2.538514, 0.0, 6.218062], [1.269256, 2.198417, 6.218062], [-0.0, 0.0, 6.218062], [5.077027, 2.931223, 8.27651], [3.805631, 0.734041, 8.282744], [2.538513, 2.928752, 8.282744], [1.271396, 0.734041, 8.282744], [6.337956, 3.659221, 10.333563], [5.077027, 1.475227, 10.333563], [3.816097, 3.659221, 10.333563], [2.538513, 1.465611, 10.35779]]}}, {"cell": "close-packed stack, one Rh in layer 1 from a fault", "k_mesh": [17, 17, 6], "energy_eV": -158933.56747170977, "stress_GPa": [[-0.1907, 0.0003, -0.1107], [0.0003, -0.1904, 0.0639], [-0.1107, 0.0639, -0.037]], "total_site_moment_bohr_magnetons": 0.0, "start_made_by": "the ideal lattice", "start_angstrom": {"symbols": ["Rh", "Cu", "Cu", "Cu", "Cu", "Cu", "Cu", "Cu", "Cu", "Cu", "Cu", "Cu", "Cu", "Cu", "Cu", "Cu", "Cu", "Cu", "Cu", "Cu", "Cu", "Cu", "Cu", "Cu"], "cell": [[5.077027, -0.0, 0.0], [2.538513, 4.396834, 0.0], [-1.269257, 0.732806, 12.436125]], "positions": [[0.0, 0.0, 0.0], [1.269257, 2.198417, 0.0], [2.538513, -0.0, 0.0], [3.80777, 2.198417, 0.0], [1.269257, 0.732806, 2.072687], [2.538513, 2.931223, 2.072687], [3.80777, 0.732806, 2.072687], [5.077027, 2.931223, 2.072687], [2.538513, 1.465611, 4.145375], [3.80777, 3.664028, 4.145375], [5.077027, 1.465611, 4.145375], [6.346283, 3.664028, 4.145375], [3.80777, 2.198417, 6.218062], [5.077027, 4.396834, 6.218062], [1.269257, 2.198417, 6.218062], [2.538513, 4.396834, 6.218062], [5.077027, 2.931223, 8.29075], [3.80777, 0.732806, 8.29075], [2.538513, 2.931223, 8.29075], [1.269257, 0.732806, 8.29075], [1.269257, 3.664028, 10.363437], [-0.0, 1.465611, 10.363437], [3.80777, 3.664028, 10.363437], [2.538513, 1.465611, 10.363437]]}, "relaxed_by_dft_angstrom": {"symbols": ["Rh", "Cu", "Cu", "Cu", "Cu", "Cu", "Cu", "Cu", "Cu", "Cu", "Cu", "Cu", "Cu", "Cu", "Cu", "Cu", "Cu", "Cu", "Cu", "Cu", "Cu", "Cu", "Cu", "Cu"], "cell": [[5.077027, 0.0, 0.0], [2.538513, 4.396834, 0.0], [-1.269257, 0.732806, 12.436125]], "positions": [[-0.00012, 6.9e-05, 0.009251], [1.276953, 2.193973, 0.002339], [2.53845, 0.009238, 0.001283], [3.799738, 2.193853, 0.001283], [1.277968, 0.737822, 2.113166], [2.538524, 2.92117, 2.113166], [3.798427, 0.7382, 2.110761], [5.076053, 2.931785, 2.071192], [2.539168, 1.465233, 4.164667], [3.812589, 3.661246, 4.158117], [5.076207, 1.471104, 4.152692], [6.341117, 3.661992, 4.152692], [3.809051, 2.197065, 6.220338], [5.078838, 4.3964, 6.220338], [1.26816, 2.19905, 6.215757], [2.537066, 4.397669, 6.208659], [5.076322, 2.931629, 8.276645], [3.809498, 0.731808, 8.277106], [2.540032, 2.9333, 8.27361], [1.268217, 0.730452, 8.27361], [1.268851, 3.657965, 10.328362], [0.005049, 1.468994, 10.328362], [3.808439, 3.663642, 10.363038], [2.533775, 1.468347, 10.32481]]}}, {"cell": "close-packed stack, one Rh in layer 2 from a fault", "k_mesh": [17, 17, 6], "energy_eV": -158933.58316484324, "stress_GPa": [[-0.1487, -0.0304, -0.1412], [-0.0304, -0.1838, 0.0815], [-0.1412, 0.0815, -0.0182]], "total_site_moment_bohr_magnetons": 0.0, "start_made_by": "the ideal lattice", "start_angstrom": {"symbols": ["Cu", "Cu", "Cu", "Cu", "Rh", "Cu", "Cu", "Cu", "Cu", "Cu", "Cu", "Cu", "Cu", "Cu", "Cu", "Cu", "Cu", "Cu", "Cu", "Cu", "Cu", "Cu", "Cu", "Cu"], "cell": [[5.077027, -0.0, 0.0], [2.538513, 4.396834, 0.0], [-1.269257, 0.732806, 12.436125]], "positions": [[0.0, 0.0, 0.0], [1.269257, 2.198417, 0.0], [2.538513, -0.0, 0.0], [3.80777, 2.198417, 0.0], [1.269257, 0.732806, 2.072687], [2.538513, 2.931223, 2.072687], [3.80777, 0.732806, 2.072687], [5.077027, 2.931223, 2.072687], [2.538513, 1.465611, 4.145375], [3.80777, 3.664028, 4.145375], [5.077027, 1.465611, 4.145375], [6.346283, 3.664028, 4.145375], [3.80777, 2.198417, 6.218062], [5.077027, 4.396834, 6.218062], [1.269257, 2.198417, 6.218062], [2.538513, 4.396834, 6.218062], [5.077027, 2.931223, 8.29075], [3.80777, 0.732806, 8.29075], [2.538513, 2.931223, 8.29075], [1.269257, 0.732806, 8.29075], [1.269257, 3.664028, 10.363437], [-0.0, 1.465611, 10.363437], [3.80777, 3.664028, 10.363437], [2.538513, 1.465611, 10.363437]]}, "relaxed_by_dft_angstrom": {"symbols": ["Cu", "Cu", "Cu", "Cu", "Rh", "Cu", "Cu", "Cu", "Cu", "Cu", "Cu", "Cu", "Cu", "Cu", "Cu", "Cu", "Cu", "Cu", "Cu", "Cu", "Cu", "Cu", "Cu", "Cu"], "cell": [[5.077027, 0.0, 0.0], [2.538513, 4.396834, 0.0], [-1.269257, 0.732806, 12.436125]], "positions": [[-0.006247, -0.002605, -0.026992], [1.268389, 2.205129, -0.026992], [2.543991, -0.003163, -0.025176], [3.808192, 2.198174, -0.00329], [1.268578, 0.733198, 2.081829], [2.538054, 2.931488, 2.075926], [3.807152, 0.733401, 2.076121], [5.076202, 2.93146, 2.076121], [2.546736, 1.470791, 4.179791], [3.807395, 3.654318, 4.179791], [5.06709, 1.471348, 4.178484], [6.34466, 3.664966, 4.150229], [3.807349, 2.19866, 6.232238], [5.080501, 4.394828, 6.229043], [1.269449, 2.202507, 6.222783], [2.535067, 4.394623, 6.222783], [5.078607, 2.928625, 8.286561], [3.81081, 0.732736, 8.286561], [2.538312, 2.931339, 8.289911], [1.267852, 0.733617, 8.278502], [1.270256, 3.663451, 10.348997], [0.00229, 1.464289, 10.351679], [3.809164, 3.664822, 10.348172], [2.538523, 1.464007, 10.348172]]}}, {"cell": "close-packed stack, one Rh in layer 3 from a fault", "k_mesh": [17, 17, 6], "energy_eV": -158933.594651247, "stress_GPa": [[-0.1813, -0.0329, -0.1408], [-0.0329, -0.2193, 0.0813], [-0.1408, 0.0813, 0.0711]], "total_site_moment_bohr_magnetons": 0.0, "start_made_by": "the ideal lattice", "start_angstrom": {"symbols": ["Cu", "Cu", "Cu", "Cu", "Cu", "Cu", "Cu", "Cu", "Rh", "Cu", "Cu", "Cu", "Cu", "Cu", "Cu", "Cu", "Cu", "Cu", "Cu", "Cu", "Cu", "Cu", "Cu", "Cu"], "cell": [[5.077027, -0.0, 0.0], [2.538513, 4.396834, 0.0], [-1.269257, 0.732806, 12.436125]], "positions": [[0.0, 0.0, 0.0], [1.269257, 2.198417, 0.0], [2.538513, -0.0, 0.0], [3.80777, 2.198417, 0.0], [1.269257, 0.732806, 2.072687], [2.538513, 2.931223, 2.072687], [3.80777, 0.732806, 2.072687], [5.077027, 2.931223, 2.072687], [2.538513, 1.465611, 4.145375], [3.80777, 3.664028, 4.145375], [5.077027, 1.465611, 4.145375], [6.346283, 3.664028, 4.145375], [3.80777, 2.198417, 6.218062], [5.077027, 4.396834, 6.218062], [1.269257, 2.198417, 6.218062], [2.538513, 4.396834, 6.218062], [5.077027, 2.931223, 8.29075], [3.80777, 0.732806, 8.29075], [2.538513, 2.931223, 8.29075], [1.269257, 0.732806, 8.29075], [1.269257, 3.664028, 10.363437], [-0.0, 1.465611, 10.363437], [3.80777, 3.664028, 10.363437], [2.538513, 1.465611, 10.363437]]}, "relaxed_by_dft_angstrom": {"symbols": ["Cu", "Cu", "Cu", "Cu", "Cu", "Cu", "Cu", "Cu", "Rh", "Cu", "Cu", "Cu", "Cu", "Cu", "Cu", "Cu", "Cu", "Cu", "Cu", "Cu", "Cu", "Cu", "Cu", "Cu"], "cell": [[5.077027, 0.0, 0.0], [2.538513, 4.396834, 0.0], [-1.269257, 0.732806, 12.436125]], "positions": [[-0.000863, 0.000498, -0.00932], [1.265681, 2.200481, -0.007161], [2.538546, -0.00305, -0.003913], [3.810428, 2.199914, -0.003913], [1.261163, 0.728649, 2.04635], [2.538066, 2.940311, 2.04635], [3.815646, 0.728259, 2.047294], [5.077596, 2.930894, 2.073269], [2.538325, 1.46572, 4.146663], [3.80748, 3.664196, 4.147032], [5.076775, 1.465688, 4.14671], [6.346091, 3.664208, 4.14671], [3.815548, 2.202728, 6.248469], [5.077182, 4.387943, 6.248469], [1.260497, 2.203475, 6.246459], [2.537145, 4.397624, 6.220824], [5.077394, 2.93101, 8.299724], [3.811492, 0.730657, 8.29919], [2.538672, 2.934707, 8.291533], [1.266319, 0.730926, 8.291533], [1.27073, 3.660926, 10.362444], [0.003423, 1.465886, 10.362444], [3.80802, 3.663884, 10.359204], [2.537017, 1.466475, 10.354882]]}}], "run_times": ["r²SCAN equation of state in the DFT code (1 atoms): 16 s on 16 vCPUs (Intel Xeon).", "vibrations with the learned potential PET-OMat (108 atoms): 66 s on 16 vCPUs (Intel Xeon).", "search for sites, and vibrations, with the learned potential PET-OMat (108 atoms): 101 s on 16 vCPUs (AMD EPYC).", "r²SCAN relaxation, 4 runs (24 to 108 atoms): 39 to 132 s each on 16 vCPUs (AMD EPYC, Intel Xeon).", "r²SCAN relaxation, 4 runs (24 atoms): 69 to 308 s each on 60 vCPUs (AMD EPYC).", "search for states of lower symmetry with the learned potential PET-OMat (24 atoms): 18 s on 16 vCPUs (AMD EPYC)."]}